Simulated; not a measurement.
{"formula": "La2OsAgC", "space_group": "P4/mmm", "property": "relaxed structure and formation energy", "method": {"name": "r²SCAN", "program": "dft", "known_error": "On alloys and other crystals with few anions or none in our tests, it missed measured formation enthalpies by 0.05 eV per atom and volumes by 1.5% on average. Its competing phases and elements may have used any of our builds. Put on one zero, their energies agreed within 0.13 meV per atom in nine of ten, but about one magnetic run in fifty ended in another state."}, "notes": ["A learned potential took the relaxation's first steps, and DFT finished it. No distortion of lower symmetry was looked for, except any that an order of spins or orbitals brings, so the crystal may be unstable against one.", "The values with spin–orbit coupling rest on a further run, with no atom moved. All the others leave it out.", "The hull is built from a list of measured and predicted phases of these elements, in the same method. Most of those were relaxed by a learned potential and then loosely by DFT, which in a few left the potential's cell as it was.", "In our tests the cohesive energies of 22 transition metals missed by 0.4 eV per atom on average, and a compound carries its elements' errors in proportion.", "The states at the Fermi level are averaged over about 0.1 eV.", "Our list of phases has no other structure of this formula, so none was compared."], "structure": {"cell": {"a": 5.368, "c": 3.9}, "sites": [["La", "2e", 0, 0.5, 0.5], ["Os", "1a", 0, 0, 0], ["Ag", "1c", 0.5, 0.5, 0], ["C", "1b", 0, 0, 0.5]], "relaxed_in": "r²SCAN", "before_relaxation": {"source": "a calculated one from the Open Quantum Materials Database", "space_group": "P4/mmm", "cell": {"a": 5.36, "c": 3.92}, "sites": [["La", "2e", 0, 0.5, 0.5], ["Os", "1a", 0, 0, 0], ["Ag", "1c", 0.5, 0.5, 0], ["C", "1b", 0, 0, 0.5]]}}, "values": {"formation_energy_eV_per_atom": -0.313, "energy_above_hull_meV_per_atom": 1, "cohesive_energy_eV_per_atom": 5.61, "band_gap_eV": 0.0, "states_at_fermi_level_per_eV_per_atom": 0.48, "unenhanced_sommerfeld_coefficient_mJ_per_K2_per_mol_of_atoms": 1.13, "density_g_per_cm3": 8.69, "volume_Å3_per_atom": 22.48, "magnetic_order": "none", "formation_energy_with_spin_orbit_eV_per_atom": -0.315, "band_gap_with_spin_orbit_eV": 0.0, "states_at_fermi_level_with_spin_orbit_per_eV_per_atom": 0.48, "dimensions_of_bonding": 3, "is_polar": false, "nearest_neighbours_Å": {"Os–C": 1.95, "La–C": 2.68, "La–Ag": 3.32}, "neighbours": {"La": "2 C at 2.68 Å (180° apart), 4 Os at 3.32 Å, 4 Ag at 3.32 Å and 6 La (4 at 3.80 and 2 at 3.90 Å)", "Os": "2 C at 1.95 Å (180° apart) and 8 La at 3.32 Å", "Ag": "8 La at 3.32 Å", "C": "2 Os at 1.95 Å (180° apart) and 4 La at 2.68 Å [COs₂La₄ octahedron]"}, "shortest_distances_of_other_pairs_Å": {"Os–Ag": 3.8, "Os–Os": 3.9, "Ag–Ag": 3.9}, "lowest_mixture_of_other_formulas": [{"formula": "La7Os4C9", "space_group": "C2/m", "share_of_atoms": 0.444, "formation_energy_eV_per_atom": -0.4, "structure_is_from": "the Materials Project"}, {"formula": "LaAg2", "space_group": "Imma", "share_of_atoms": 0.3, "formation_energy_eV_per_atom": -0.3, "structure_is_from": "the Materials Project"}, {"formula": "LaOs", "space_group": "P6_3/mmc", "share_of_atoms": 0.172, "formation_energy_eV_per_atom": -0.174, "structure_is_from": "OQMD"}, {"formula": "La7Os3", "space_group": "Pnma", "share_of_atoms": 0.083, "formation_energy_eV_per_atom": -0.198, "structure_is_by_analogy": true}], "energy_above_that_mixture_meV_per_atom": 1}, "notes_on_the_results": {"notes": ["The formation energy is relative to double hcp La, hcp Os, fcc Ag and graphite.", "No lower state came from starting with parallel spins."]}, "run_times": {"relaxation_and_ground_state": ["The learned potential PET-MAD, first guess at the structure, which DFT may not use (5 atoms): 11 s on 4 vCPUs (AMD EPYC).", "r²SCAN single point, 5 runs (5 atoms): from 4 s (300 k-points, light settings) to 13 s (300 k-points, spin-polarised, light settings) on 4 vCPUs, summing to 36 s.", "r²SCAN relaxation (5 atoms, 320 k-points, 4 steps): 7 s on 4 vCPUs (AMD EPYC).", "r²SCAN single point with band energies (5 atoms, 384 k-points, bands at 198 k-points): 7 s on 4 vCPUs (AMD EPYC).", "r²SCAN single point with density of states (5 atoms, 250 k-points, 2,000-point k-mesh for the density of states): 22 s on 4 vCPUs (Intel Xeon).", "r²SCAN+SOC single point with density of states (5 atoms, 250 k-points, 2,000-point k-mesh for the density of states): 10 s on 16 vCPUs (AMD EPYC).", "Together these used 8.2 vCPU-minutes."]}}